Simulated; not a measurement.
{"formula": "CaSbCl6", "space_group": "C2/m", "property": "relaxed structure and formation energy", "method": {"name": "r²SCAN+rVV10", "program": "dft", "known_error": "On layered crystals in our tests, it missed measured formation enthalpies by 0.08 eV per atom and volumes by 1.9% on average. Its competing phases and elements may have used any of our builds. Put on one zero, their energies agreed within 0.13 meV per atom in nine of ten, but about one magnetic run in fifty ended in another state."}, "notes": ["The values with spin–orbit coupling rest on a further run, with no atom moved and the spins started along c. All the others leave it out.", "The hull is built from a list of measured and predicted phases of these elements, in the same method. Most of those were relaxed by a learned potential and then loosely by DFT, which in a few left the potential's cell as it was.", "A label such as Cl1 counts that element's sites, in the structure's order.", "The formation energy is relative to fcc Ca, rhombohedral Sb and Cl₂ molecules.", "Our list of phases has no other structure of this formula, so none was compared.", "Its gap is called direct or indirect in the zone of the magnetic cell, which is twice as large as the crystal's primitive cell and folds its bands.", "r²SCAN+rVV10 can choose the wrong magnetic order, or give one to a crystal that really has none."], "caution": "Some of these results are doubtful; see the notes after them.", "values": {"formation_energy_eV_per_atom": -1.575, "energy_above_hull_meV_per_atom": 93, "cohesive_energy_eV_per_atom": 3.19, "band_gap_eV": 0.36, "gap_is_direct": false, "least_direct_gap_eV": 0.42, "density_g_per_cm3": 2.82, "volume_Å3_per_atom": 27.59, "magnetic_order": "antiferromagnetic", "kind_of_order_is_decided_in_this_method": true, "net_moment_μB_per_formula_unit": 0.0, "formation_energy_with_spin_orbit_eV_per_atom": -1.57, "band_gap_with_spin_orbit_eV": 0.36, "dimensions_of_bonding": 2, "is_polar": false, "nearest_neighbours_Å": {"Sb–Cl": 2.51, "Ca–Cl": 2.72}, "neighbours": {"Ca": "6 Cl (2 at 2.72 and 4 at 2.74 Å) [CaCl₆ octahedron, angles 80 to 100°]", "Sb": "6 Cl (2 at 2.51 and 4 at 2.52 Å) [SbCl₆ octahedron]", "Cl1": "1 Sb at 2.51 Å and 1 Ca at 2.72 Å", "Cl2": "1 Sb at 2.52 Å and 1 Ca at 2.74 Å"}, "shortest_distances_of_other_pairs_Å": {"Ca–Sb": 3.9}, "lowest_mixture_of_other_formulas": [{"formula": "SbCl5", "space_group": "P2_1/c", "share_of_atoms": 0.375, "formation_energy_eV_per_atom": -0.907, "structure_is_from": "the Materials Project"}, {"formula": "CaCl2", "space_group": "Pbca", "share_of_atoms": 0.375, "formation_energy_eV_per_atom": -2.808, "structure_is_by_analogy": true}, {"formula": "SbCl3", "space_group": "Pnma", "share_of_atoms": 0.25, "formation_energy_eV_per_atom": -1.099, "structure_is_from": "the Materials Project"}], "energy_above_that_mixture_meV_per_atom": 93}, "structure": {"cell": {"a": 6.56, "b": 10.839, "c": 6.48, "beta": 106.62}, "sites": [["Ca", "2a", 0, 0, 0], ["Sb", "2d", 0, 0.5, 0.5], ["Cl", "4i", 0.2484, 0, 0.7283], ["Cl", "8j", 0.2225, 0.3372, 0.7403]], "relaxed_in": "r²SCAN+rVV10", "before_relaxation": {"source": "a calculated one from the Alexandria database", "space_group": "C2/m", "cell": {"a": 6.63, "b": 12.65, "c": 6.613, "beta": 106.69}, "sites": [["Ca", "2a", 0, 0, 0], ["Sb", "2d", 0, 0.5, 0.5], ["Cl", "4i", 0.2587, 0, 0.7358], ["Cl", "8j", 0.2297, 0.3599, 0.7337]]}}, "notes_on_the_results": {"notes": ["DFT reaches this structure both by itself and after a learned potential has taken the relaxation's first steps. No distortion of lower symmetry was looked for, except any that an order of spins or orbitals brings, so the crystal may be unstable against one.", "Through its 6 Cl, Ca shares edges with 2 Sb, and corners with 2 Sb. Through its 6 Cl, Sb shares edges with 2 Ca, and corners with 2 Ca.", "The strongest bonds, judged by their lengths, form layers, and the shortest contact between those is Cl–Cl at 3.66 Å.", "The CaCl₂ in the mixture lies 10 meV per atom below a measured form, which is in space group Pnnm (COD 1011280).", "In r²SCAN+rVV10, a gap as narrow as this crystal's is often half the real one, or less.", "By the formula's charges, its Sb has a partly filled s shell, so in the real crystal those ions may split into two valences, and have no moments. In our tests the lowest forms of BaBiO₃, SrBiO₃ and BiO₂ had two Bi sites and no moments."]}, "run_times": {"relaxation_and_ground_state": ["The learned potential PET-MAD, first guess at the structure, which DFT may not use (8 atoms): 14 s on 4 vCPUs (AMD EPYC).", "r²SCAN+rVV10 single point, 9 runs (8 atoms): from 8 s (84 k-points, light settings) to 18 s (36 k-points, spin-polarised) on 4 vCPUs (Intel Xeon), summing to 2.2 min.", "r²SCAN+rVV10 single point, 10 runs (spin-polarised, light settings): from 7 s (8 atoms, 128 k-points) to 55 s (16 atoms, 48 k-points) on 16 vCPUs (Intel Xeon), summing to 2.6 min.", "r²SCAN+rVV10 relaxation, 6 runs (spin-polarised): from 10 s (8 atoms, 84 k-points, 2 steps) to 61 s (16 atoms, 256 k-points, 4 steps) on 16 vCPUs (Intel Xeon), summing to 3.2 min.", "r²SCAN+rVV10 single point with band energies, 4 runs (16 atoms, spin-polarised): from 17 s (32 k-points, bands at 13 k-points) to 64 s (256 k-points, bands at 108 k-points) on 16 vCPUs (Intel Xeon), summing to 2.4 min.", "r²SCAN+rVV10+SOC single point with band energies (16 atoms, 32 k-points, bands at 13 k-points): 34 s on 16 vCPUs (Intel Xeon).", "Together these used 2.5 vCPU-hours."]}}